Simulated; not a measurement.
{"film": "amorphous Y₂O₃", "guest": "Y", "charge": "+3", "method": "Plane-wave PAW DFT in our DFT code, at Γ, in fixed periodic cells with one added atom of the guest. Many starts were proposed by a learned potential, and r²SCAN found every structure here, with a cutoff of 330 eV, coarse grids and a held total spin. Energies are single points at those structures, with a free spin and the program's search for lower electronic states, in r²SCAN, r²SCAN+rVV10 and PBEsol at 570 eV, and in HSE06 and DD-PBE0 at 510 eV. (The cutoffs are smooth, and the program's warnings quote their upper ends, 10% higher.) Another method may prefer another site, spin or path than r²SCAN's. DD-PBE0 is PBE0 with 1/ε∞ of exact exchange, here 0.26. A full shell with a wide gap was tested for a magnetic state only in r²SCAN. There is no spin–orbit coupling, and no thermal or zero-point term. A cell's highest filled and lowest empty Kohn–Sham levels are given where they lie at the guest, shifted for its images, which can put them outside the gap.", "cells": "The film is modelled by 6 periodic cells, with no surface, which were chosen from 12 for a low energy and a wide gap. First the learned potential PET-MAD-S 1.6 quenched them from the melt at a median rate of about 600 K/ps, with springs to keep hot anions from pairing. r²SCAN, in an earlier build of our DFT code, then aged each by keeping whichever of over 100 local disturbances lowered it, and r²SCAN+rVV10 relaxed it to zero stress. This record uses 1 of them. Cell 1 is left out, as its film partly crystallised during the searches.", "check_against_measurements": "This film and charge haven't been checked. In the method's main check, which it missed, singly charged ions' barriers in SiO₂ and As₂Se₃ were about a quarter too low. Six looser comparisons were from 56% too low to 31% too high, and four disputed or doubtful measurements were missed by factors of 2 to 9.", "known_errors": "Cells' barriers scatter by a median 21% of their mean. A missed chain leaves a barrier too high, and a missed site too low. Searched twice as hard from another seed, 11 barriers under 2.8 eV moved by a mean of 7% (37% at worst). Higher ones are usually too high: 11 moved by a mean of 12% (39% at worst), mostly downwards. The RPA, at r²SCAN's structures, differed from 113 full shells' barriers by a mean of 4%, and VASP's r²SCAN from 14 barriers by 1%. In cells four times as large, 9 barriers at charge +1 moved by a mean of 1.4%, and 3 other saddles weren't found again. Real films have rarer and deeper traps, and other defects, than a few small cells do.", "film_alone": {"atoms_in_a_cell": {"O": 63, "Y": 42}, "density_g_per_cm3": 5.19, "r²SCAN_permittivity_at_Γ_as_a_median_of_three_cells": {"static": 17.87, "optical": 3.85}, "gap_at_Γ_eV": {"r²SCAN": 4.22, "r²SCAN+rVV10": 4.15, "PBEsol": 3.64, "HSE06": 5.21, "DD-PBE0": 6.03}}, "definitions": "A cell's barrier is the highest top on the lowest chain of hops found that takes the guest from its lowest site to a site at least 10 Å away, and counts from the lowest site. The search, in r²SCAN, pulled the guest from the low sites in many directions, ran elastic bands between some of them, converged the saddles that mattered, and relaxed to both sides of each. The other methods were run only at the first site and r²SCAN's one or two highest tops, so they can miss their own highest. It's that atom's own barrier, with no field and no other defect. The charge is the whole cell's, and the barrier has no correction for its images. The film's strain energy is that of its atoms as they stand, with the guest taken away, over the untouched film. Its lasting change compares the last site with the first, each emptied and relaxed. Two of the film's atoms count as bonded up to 0.33 Å over their covalent radii's sum, unless both are Si, Ge, B or P and they share two or more N, O or C neighbours. A bond is listed as broken or made only if their distance also changes by over 0.5 Å, and a metal's contacts with metals, Si or Ge aren't listed.", "this_charge's_mean_energy_over_the_stablest_at_mid-gap_eV": {"r²SCAN": 0.0, "HSE06": 0.0}, "mean_barrier_eV": {"r²SCAN+rVV10": 4.98, "PBEsol": 4.57, "HSE06": 4.92}, "methods_spread_percent_of_r²SCAN's": 8, "rates": {"about": "log₁₀ of the rate a second of such a move, from each method's mean barrier, with an assumed prefactor of 10¹³ a second, no field, and the film and the charge unchanged. An error of 0.2 eV is 1.5 powers of ten at 400 °C.", "100 °C": {"r²SCAN": -54.0, "r²SCAN+rVV10": -54.3, "PBEsol": -48.7, "HSE06": -53.4, "DD-PBE0": -54.0, "r²SCAN's_slowest_and_fastest_cells": [-54.0, -54.0]}, "400 °C": {"r²SCAN": -24.1, "r²SCAN+rVV10": -24.3, "PBEsol": -21.2, "HSE06": -23.8, "DD-PBE0": -24.1, "r²SCAN's_slowest_and_fastest_cells": [-24.1, -24.1]}}, "by_cell": {"cell 2": {"search": "6 paths that a learned potential proposed, 142 pulls and 9 bands met 115 sites and 17 converged saddles, in 9,814 force calls, of which the last 4,897 gained little or nothing.", "barrier_eV": {"r²SCAN+rVV10": 4.98, "PBEsol": 4.57, "HSE06": 4.92}, "r²SCAN": {"lowest_site": {"film's_bonds_changed": {"broken": {"Y–O": 22}, "made": {"Y–O": 19}}, "neighbours_Å": "O 2.16, O 2.18, O 2.20, O 2.22, O 2.23", "guest's_Bader_charge_e": 2.17, "cell's_moment_μB": 0, "film's_strain_energy_eV": 5.41, "atoms_within_3.6_Å_of_the_guest_xyz": "O 1.44 1.28 0.98; O -1.61 -0.96 -1.11; O -1.41 1.64 0.41; O 0.53 -1.47 1.58; O 1.24 0.45 -1.79; O 1.85 -2.24 -1.31; Y -0.15 -2.28 -2.36; Y 1.92 -0.02 2.70; Y 2.53 2.04 -0.71; Y -0.09 2.90 1.70; O -2.65 -0.94 1.98"}, "highest_top": {"distance_from_the_lowest_site_Å": 1.9, "film's_bonds_changed_since_then": {"broken": {"Y–O": 18}, "made": {"Y–O": 17}}, "neighbours_Å": "O 2.08, O 2.17, O 2.24, O 2.31, O 2.37, Y 2.87, O 2.90", "guest's_Bader_charge_e": 2.1, "cell's_moment_μB": 0, "film's_strain_energy_eV": 6.81, "atoms_within_3.6_Å_of_the_guest_xyz": "O -1.18 -1.72 0.06; O -0.60 0.57 -2.00; O 1.70 -0.38 1.40; O 1.56 -1.20 -1.21; O 1.12 2.05 0.40; Y 0.52 1.31 2.50; O -1.32 0.26 2.57; Y 2.98 0.39 -0.18; Y 0.80 -3.09 -0.31; Y -2.43 -1.31 -1.70; O -3.28 0.45 -0.49; Y -2.91 -0.76 1.53; Y 0.79 2.88 -1.66; Y 1.18 -0.29 -3.25; O 2.42 1.36 -2.16"}, "hops": [{"neighbours_at_the_top_Å": "O 2.08, O 2.17, O 2.24, O 2.31, O 2.37, Y 2.87, O 2.90", "next_site_eV": 1.44, "neighbours_there_Å": "O 2.22, O 2.23, O 2.28, O 2.30, O 2.31, O 2.41", "guest_moves_Å": 4.0, "film's_largest_move_Å": 2.6, "lesser_sites_passed": 4}, {"top_eV": 4.57, "neighbours_at_the_top_Å": "O 2.06, O 2.07, O 2.09, O 3.11", "next_site_eV": 1.68, "neighbours_there_Å": "O 2.17, O 2.18, O 2.21, O 2.29, O 2.35, O 2.60", "guest_moves_Å": 2.6, "film's_largest_move_Å": 1.7, "lesser_sites_passed": 4}, {"top_eV": 4.21, "neighbours_at_the_top_Å": "O 2.12, O 2.15, O 2.23, O 2.26, O 2.59", "next_site_eV": 3.93, "neighbours_there_Å": "O 2.13, O 2.21, O 2.22, O 2.22, O 2.37, O 3.10", "guest_moves_Å": 2.2, "film's_largest_move_Å": 2.1, "lesser_sites_passed": 3}, {"top_eV": 4.69, "neighbours_at_the_top_Å": "O 2.12, O 2.15, O 2.20, O 2.30, O 2.50, O 2.68, Y 2.87, O 3.06", "next_site_eV": 2.08, "neighbours_there_Å": "O 2.13, O 2.17, O 2.30, O 2.41, O 2.42, O 2.50, O 2.77, Y 2.83", "guest_moves_Å": 2.2, "film's_largest_move_Å": 2.1}, {"top_eV": 2.31, "neighbours_at_the_top_Å": "O 2.14, O 2.19, O 2.26, O 2.31, O 2.32, O 3.06", "next_site_eV": 1.15, "neighbours_there_Å": "O 2.17, O 2.23, O 2.23, O 2.26, O 2.30, O 2.52", "guest_moves_Å": 3.1, "film's_largest_move_Å": 1.1, "lesser_sites_passed": 3}], "film's_bonds_changed_at_the_end": {"broken": {"Y–O": 16}, "made": {"Y–O": 18}}, "lasting_change_in_the_film_eV": -0.95}}}, "doubts": ["Some of these results are doubtful; see the notes after them."], "notes_on_the_results": {"doubts": ["In the single step over the highest top in cell 2, one of the film's atoms moves 2.0 Å, and the guest only 0.3 Å. That may be what frees the guest, or a lower chain may avoid it."]}, "run_times": ["further relaxations at one charge, in r²SCAN at the searches' cutoff, in our DFT code (106 atoms): 65 s on one H100.", "a stretch of the search for hops, in r²SCAN at the searches' cutoff, in our DFT code, 2 runs (106 atoms): 302 to 491 s each on one H100.", "searches for saddles and their ends with a learned potential, and not DFT, 2 runs (106 atoms): 603 to 692 s each on one shared H100.", "saddles from proposed paths, in r²SCAN at the searches' cutoff, in our DFT code (106 atoms): 107 s on one H100.", "bands that could complete a lower chain, in r²SCAN at the searches' cutoff, in our DFT code (106 atoms): 36 s on one H100.", "single points in r²SCAN, with the search for lower states, in our DFT code, 4 runs (105 to 106 atoms): 161 to 738 s each on 8 vCPUs (AMD EPYC 9755).", "single points in r²SCAN, then r²SCAN+rVV10, then PBEsol, with the search for lower states, in our DFT code, 2 runs (106 atoms): 189 to 197 s each on 8 vCPUs (AMD EPYC 9755).", "single points in HSE06, then DD-PBE0, with the search for lower states, in our DFT code, 2 runs (106 atoms): 17 s each on one H100.", "relaxations of the film with the guest taken out, in r²SCAN at the searches' cutoff, in our DFT code (105 atoms): 542 s on 4 vCPUs (AMD EPYC 9755)."]}